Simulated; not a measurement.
{"formula": "Y2NiAuGa4", "space_group": "Amm2", "property": "plasma frequency and Fermi velocity", "method": {"name": "r²SCAN", "program": "The DFT code and BoltzTraP2 26.3.1", "known_error": "In our tests on 28 metals, its plasma frequencies missed the measured ones by 13% in the median and were mostly too high, most of all in the magnets Fe and FeSn, at 1.7 and 2.6 times the measured."}, "notes": ["BoltzTraP2 interpolated the bands from 630 irreducible k-points. The sums over the Fermi surface are at 300 K, without spin–orbit coupling. The plasma frequency is Drude's, unscreened. All electrons are taken to have one mean free path λ, which isn't calculated. Correlations that make electrons heavier are left out."], "values": {"plasma_frequency_eV": 3.47, "rms_fermi_velocity_1e5_m_per_s": 6.0, "resistivity_times_mean_free_path_1e-16_ohm_m2": 26.4, "lowest_plasma_frequency_eV": 2.75, "highest_plasma_frequency_eV": 3.95, "resistivity_times_mean_free_path_along_best_axis_1e-16_ohm_m2": 19.7, "resistivity_times_mean_free_path_along_worst_axis_1e-16_ohm_m2": 37.9}, "structure": {"cell": {"a": 6.584, "b": 4.337, "c": 10.095}, "sites": [["Y", "2a", 0, 0, 0], ["Y", "2b", 0.5, 0, 0.1684], ["Ni", "2a", 0, 0, 0.2859], ["Au", "2b", 0.5, 0, 0.8786], ["Ga", "4c", 0.1879, 0, 0.7103], ["Ga", "4c", 0.2912, 0, 0.4501]], "relaxed_in": "r²SCAN", "starting_structure": "a calculated one from the Open Quantum Materials Database"}, "ground_state": {"method": "r²SCAN", "program": "dft", "energy_above_hull_meV_per_atom": 49, "magnetic_order": "none"}, "notes_on_the_results": {"notes": ["The plasma frequency is 3.95 eV along b, 3.59 along c and 2.75 along a, with a root mean square of 3.47. On their own k-mesh, these sums have 0.23 states per eV and atom at the Fermi level.", "The resistivity times λ is 19.7 × 10⁻¹⁶ Ω m² along b, 27.2 along c and 37.9 along a, with a harmonic mean of 26.4."]}, "run_times": {"this_property": ["r²SCAN single point with band energies (8 atoms, 288 k-points, bands at 108 k-points): 26 s on 4 vCPUs (AMD EPYC).", "r²SCAN single point with band energies, 4 runs (8 atoms, 288 k-points): from 16 s (bands at 240 k-points) to 22 s (bands at 320 k-points) on 16 vCPUs (AMD EPYC), summing to 79 s.", "BoltzTraP2, band interpolation and Boltzmann transport, 3 runs (8 atoms, 6 bands): from 6 s (240 irreducible k-points) to 9 s (630 irreducible k-points) on 4 vCPUs (AMD EPYC), summing to 22 s.", "Together these used 24 vCPU-minutes."]}}